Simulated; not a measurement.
{"formula": "ZnInGa3", "space_group": "I4mm", "property": "relaxed structure and formation energy", "method": {"name": "r²SCAN", "program": "dft", "known_error": "On alloys and other crystals with few anions or none in our tests, it missed measured formation enthalpies by 0.05 eV per atom and volumes by 1.5% on average. Its competing phases and elements may have used any of our builds. Put on one zero, their energies agreed within 0.13 meV per atom in nine of ten, but about one magnetic run in fifty ended in another state."}, "notes": ["The hull is built from a list of measured and predicted phases of these elements, in the same method. Most of those were relaxed by a learned potential and then loosely by DFT, which in a few left the potential's cell as it was.", "The states at the Fermi level are averaged over about 0.1 eV.", "A label such as Ga1 counts that element's sites, in the structure's order.", "The formation energy is relative to hcp Zn, tetragonal In and α-Ga.", "Our list of phases has no other structure of this formula, so none was compared."], "values": {"formation_energy_eV_per_atom": 0.047, "energy_above_hull_meV_per_atom": 50, "cohesive_energy_eV_per_atom": 2.43, "band_gap_eV": 0.0, "states_at_fermi_level_per_eV_per_atom": 0.31, "unenhanced_sommerfeld_coefficient_mJ_per_K2_per_mol_of_atoms": 0.74, "density_g_per_cm3": 6.65, "volume_Å3_per_atom": 19.43, "magnetic_order": "none", "dimensions_of_bonding": 3, "is_polar": true, "nearest_neighbours_Å": {"Zn–Ga": 2.47, "Zn–In": 3.13}, "neighbours": {"Zn": "5 Ga (1 at 2.47 and 4 at 2.62 Å) and 4 In at 3.13 Å", "In": "4 Zn at 3.13 Å and 8 Ga (4 at 3.19 and 4 at 3.45 Å)", "Ga1": "1 Zn at 2.47 Å, 4 Ga at 2.64 Å and 4 In at 3.19 Å", "Ga2": "2 Zn at 2.62 Å, 6 Ga (2 at 2.64 and 4 at 2.91 Å) and 2 In at 3.45 Å"}, "lowest_mixture_of_other_formulas": [{"formula": "Ga", "share_of_atoms": 0.6}, {"formula": "ZnIn2", "space_group": "Fm-3m", "share_of_atoms": 0.3, "formation_energy_eV_per_atom": -0.011, "structure_is_from": "Alexandria"}, {"formula": "Zn", "share_of_atoms": 0.1}], "energy_above_that_mixture_meV_per_atom": 50}, "structure": {"cell": {"a": 4.111, "c": 11.499}, "sites": [["Zn", "2a", 0, 0, 0], ["In", "2a", 0, 0, 0.4003], ["Ga", "2a", 0, 0, 0.7855], ["Ga", "4b", 0, 0.5, 0.141]], "relaxed_in": "r²SCAN", "before_relaxation": {"source": "a calculated one from the Alexandria database", "space_group": "Cm", "cell": {"a": 5.866, "b": 5.95, "c": 6.503, "beta": 116.15}, "sites": [["Zn", "2a", 0, 0, 0], ["In", "2a", 0.4047, 0, 0.7958], ["Ga", "2a", 0.7981, 0, 0.5727], ["Ga", "4b", 0.3954, 0.2459, 0.2801]]}}, "notes_on_the_results": {"notes": ["DFT reaches this structure both by itself and after a learned potential has taken the relaxation's first steps. No distortion of lower symmetry was looked for, except any that an order of spins or orbitals brings, so the crystal may be unstable against one.", "The crystal's relaxation began in space group Cm with 5 atoms in the primitive cell, and ended within 0.03 Å of the higher symmetry of space group I4mm.", "No moments survive from a start with parallel spins."]}, "run_times": {"relaxation_and_ground_state": ["The learned potential PET-MAD, first guess at the structure, which DFT may not use (5 atoms): 10 s on 4 vCPUs (AMD EPYC).", "r²SCAN single point, 7 runs (5 atoms): from 8 s (96 k-points, spin-polarised) to 21 s (896 k-points) on 4 vCPUs (AMD EPYC), summing to 91 s.", "r²SCAN relaxation, 4 runs (5 atoms): from 9 s (486 k-points, 6 steps) to 31 s (1,125 k-points, 6 steps) on 16 vCPUs, summing to 71 s.", "r²SCAN relaxation (5 atoms, 144 k-points, 6 steps): 15 s on 4 vCPUs (AMD EPYC).", "r²SCAN single point with band energies (5 atoms, 512 k-points, bands at 609 k-points): 12 s on 16 vCPUs (AMD EPYC).", "Together these used 30 vCPU-minutes."]}}